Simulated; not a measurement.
{"step": "cyclo[CH2CH2CH2CHCH]* → cyclo[CH2CH2CHCHCH]* + H*", "face": "Al₃Ta(110)", "about": "Part of a network of reactions for the thermal atomic layer deposition of Al3Ta on itself. The slab was cut from the crystal at rev-vdW-DF2's lattice (a = 3.846, c = 8.550 Å), and is 8.1 Å thick, with its lowest 57% of atoms held and Al outermost. In rev-vdW-DF2 it had the lowest surface energy of 23 endings of 9 low-index faces that aren't polar, each in its smallest cell, at chemical potentials midway between those of the film's equilibria with its two neighbouring solids. In rev-vdW-DF2's tests of this slab with Cl, CO and an adatom, a finer k-mesh than the energies' moved an energy of adsorption by up to 0.01 eV (0.7%), a wider cell (where the site was the same) by 0.01 eV (0.6%), and more held layers by 0.04 eV (2.3%), where the percentages are of those energies' mean size.", "method": "Plane-wave PAW DFT in our DFT code. rev-vdW-DF2 made the structures and vibrations, from starts that learned potentials proposed, and r²SCAN+rVV10, optB88-vdW and RPBE are single points on those structures. optB88-vdW is close kin to rev-vdW-DF2, so their agreement shows little, and RPBE has no dispersion, so it binds large fragments too weakly. A star marks what is adsorbed. Each fragment is alone in its cell on a clean face, where a film that grows is crowded and rough. Energies are electronic, with no zero-point energy unless they say so. The slab is Al66Ta18, with its lowest 48 atoms held, in a cell of 1.40 nm² by 25 Å, with a dipole correction. Its k-mesh is 2×2 shifted for structures and 3×3 for energies, which are extrapolated from a Gaussian smearing of 0.2 eV. Each energy had a search for lower electronic states. rev-vdW-DF2's also tested for a magnet, and the other methods have spin only where it found one. Wavenumbers are with the slab held still, so by the reduced mass the stretch of a bond to one of its atoms is too low, by up to about half where that atom is much the lighter. Reactants and products are each at their lowest found, and apart, from runs that aren't among those timed here. Free molecules and solids were relaxed in rev-vdW-DF2 too, in cells and meshes of their own, and each method has one cutoff for them and the slab. Atoms count as bonded within 1.22 times the sum of their covalent radii plus 0.1 Å, and hollows of different stacking aren't told apart.", "search": "The learned potential PET-MAD began 18 scans and 40 guesses with the bonds half made, and refined the lowest, which it also tried at 24 other places. Another learned potential climbed from 32 copies of the lowest tops. DFT tried 4 of the lowest paths, and a lower one may exist. Moves between sites and conformers are taken to be faster than the step. One calculator jumped between all these structures, which is the likely cause of any warning on its trajectory's energy.", "known_errors": ["Against 15 barriers of small molecules on Ru, Rh, Ir and NiAl, derived from measurements (three are those of functionals that match molecular beams, one of them RPBE), the mean absolute error was 0.41 eV (46% of the mean size) in rev-vdW-DF2, 0.50 (55%) in r²SCAN+rVV10, 0.35 (39%) in optB88-vdW and 0.16 (18%) in RPBE. On average rev-vdW-DF2 put the 7 from the gas 0.56 eV (77%) too low, the 5 splittings on the surface 0.29 eV (31%) too low and the 3 recombinations 0.28 eV (22%) too high. In rev-vdW-DF2, 29 differences between them of over 0.2 eV (0.87 on average) were 58% off, and 86% had the right sign. So rev-vdW-DF2 missed our pass mark (0.2 eV and 25%, with differences under 50% off and 85% right in sign). RPBE met it. Trends between faces are barely tested. No measured case had a halogen, a precursor or a large ligand, or was on Mo or a silicide.", "A random 162 steps were searched again on PET-MAD alone, about three times as hard and from another seed. In rev-vdW-DF2 its top was over 0.1 eV lower (about 14% of a typical barrier) in 24, and that much higher in 11. Only 10 of the lower ones were converged saddles that lead to the products, and those were at most 0.5 eV lower.", "As a test of the program alone, VASP made r²SCAN+rVV10 single points on the same structures for 1099 steps of smaller fragments without spin. Its barriers differed from our DFT code's by a mean 0.004 eV (0.6% of their mean size), and by at most 0.03."], "outcome": "The top is a saddle that was converged on DFT's forces, with a negative curvature along its mode. DFT relaxations from its two sides gave the structures before and after it. Those could stop at 0.05 eV/Å, so either may be a shelf and no true minimum.", "top_above_the_reactants_eV": {"rev-vdW-DF2": 1.09, "r²SCAN+rVV10": 1.13, "optB88-vdW": 1.19, "RPBE": 1.27, "range": "0.18 eV, 15% of their mean size (0.10 eV without RPBE)"}, "top_above_the_free_molecule_eV": {"rev-vdW-DF2": 0.48, "r²SCAN+rVV10": 0.59, "optB88-vdW": 0.5, "RPBE": 1.51, "range": "1.03 eV, 134% of their mean size (0.11 eV without RPBE)", "signs": "agree"}, "reaction_energy_eV": {"rev-vdW-DF2": 0.2, "r²SCAN+rVV10": 0.17, "optB88-vdW": 0.22, "RPBE": 0.25, "range": "0.08 eV, 38% of their mean size (0.05 eV without RPBE)", "signs": "agree"}, "rates": {"about": "By transition-state theory, at kT/h over the highest in free energy of the top and the two sides, with no tunnelling, diffusion or count of equivalent paths. Where two fragments meet, a constant is per site, and is to be multiplied by both coverages. The adsorbate's atoms vibrate harmonically on a rigid slab, with imaginary modes and those under 50 cm⁻¹ raised to that, which understates the entropy of what is loosely bound.", "°C": [200, 300, 400], "forward": {"rev-vdW-DF2_zero_point_change_to_the_top_eV": -0.21, "rev-vdW-DF2_prefactor_over_the_top_at_300_°C_per_s": "5.6e+12", "log10_rate_constant_per_s": {"rev-vdW-DF2": [3.2, 4.9, 6.2], "r²SCAN+rVV10": [2.8, 4.7, 5.9], "optB88-vdW": [2.2, 4.1, 5.5], "RPBE": [1.3, 3.4, 4.8], "range": [1.9, 1.5, 1.4], "range_without_RPBE": [1.0, 0.8, 0.7]}}, "backward": {"rev-vdW-DF2_zero_point_change_to_the_top_eV": -0.06, "rev-vdW-DF2_prefactor_over_the_top_at_300_°C_per_s": "3.7e+12", "log10_rate_constant_per_s": {"rev-vdW-DF2": [3.7, 5.3, 6.4], "r²SCAN+rVV10": [3.0, 4.7, 5.9], "optB88-vdW": [2.9, 4.6, 5.8], "RPBE": [2.3, 4.1, 5.4], "range": [1.4, 1.2, 1.0], "range_without_RPBE": [0.8, 0.7, 0.6]}}, "from_the_gas": {"about": "Of an ideal gas that is trapped at every collision, and then either leaves or takes this step, on 15 sites a nm².", "collisions_per_site_and_s_at_10_Pa": [9800.0, 8900.0, 8200.0], "log10_chance_per_collision": {"rev-vdW-DF2": [-8.2, -7.5, -7.0], "r²SCAN+rVV10": [-9.4, -8.5, -7.8], "optB88-vdW": [-8.4, -7.6, -7.1], "RPBE": [-19.2, -16.5, -14.7], "range": [11.0, 9.0, 7.7], "range_without_RPBE": [1.2, 1.0, 0.8]}}}, "in_rev-vdW-DF2": {"apart": {"cyclo[CH2CH2CH2CHCH]*": "C to 1 Al (×2)", "cyclo[CH2CH2CHCHCH]*": "C to 1 Al (×2)", "H*": "H to 2 Al"}, "along_the_path": {"before": {"eV_against_the_top_on_the_structures_mesh": -1.02, "parting_C5–H6_Å": 1.11, "bonded": "C to 1 Al (×2)"}, "top": {"eV_against_the_top_on_the_structures_mesh": 0.0, "parting_C5–H6_Å": 1.6, "bonded": "C to 1 Al (×2); H to 1 Ta"}, "after": {"eV_against_the_top_on_the_structures_mesh": -1.13, "parting_C5–H6_Å": 2.56, "bonded": "C to 1 Al (×2); H to 2 Al and 1 Ta"}}, "at_the_top": {"bonds_to_the_slab_Å": {"C1–Al(s)": [2.07], "C3–Al(s)": [2.18], "H6–Ta(s)": [2.0]}, "own_bonds_Å": {"C1–C3": 1.51, "C3–C5": 1.43, "C5–C8": 1.52, "C1–C11": 1.54, "C8–C11": 1.55}, "bader_charge_e": -1.27, "bader_charges_e": {"C1": -0.54, "C3": -0.45, "C5": -0.07, "C8": 0.04, "C11": 0.04}, "work_function_eV": {"clean": 4.01, "with_it": 3.88}, "d_band_centre_of_the_bonded_atoms_when_clean_eV": 0.47, "largest_move_of_a_slab_atom_Å": 0.22, "wavenumbers_cm-1": "874i 69 91 122 177 188 301 362 529 576 655 713 779 834 864 888 897 922 940 973 981 1020 1087 1146 1166 1205 1222 1240 1284 1353 1406 1441 2835 2902 2940 2950 2977 3015 3043", "structure_Å": "C1 0.00 0.00 2.16; H2 -0.28 -1.02 2.48; C3 1.48 0.27 2.16; H4 2.22 -0.40 2.61; C5 1.62 1.69 2.23; H6 1.27 2.08 0.72; H7 2.59 2.18 2.31; C8 0.38 2.31 2.86; H9 -0.04 3.13 2.24; H10 0.66 2.78 3.82; C11 -0.60 1.13 3.03; H12 -0.62 0.82 4.09; H13 -1.63 1.40 2.76; Al(s) -0.60 0.14 0.19; Al(s) 2.21 0.18 0.11; Ta(s) 0.85 2.35 -1.22"}}, "notes": ["In RPBE the reactant lies above the free molecule at this structure, so that method's rates here mean little.", "No barrier was sought between the gas and its adsorbed state."], "notes_on_the_results": {"doubts": ["The minimum just after the top lies 0.29 eV below the products apart, so the way back from there is that much higher."]}, "run_times": ["a search for a fragment's poses with the learned potential PET-MAD (97 atoms): 901 s on 16 vCPUs (Intel Xeon).", "a search for a step's saddles with the learned potential PET-MAD (97 atoms): 1,072 s on 16 vCPUs (Intel Xeon).", "rev-vdW-DF2 search for a saddle and its ends in our DFT code, with the learned potential PET-MAD choosing the steps, 2 runs (97 atoms): 831 to 2,579 s each on 16 vCPUs (Intel Xeon).", "rev-vdW-DF2 relaxation of a slab in our DFT code (84 atoms): 35 s on 16 vCPUs (AMD EPYC).", "rev-vdW-DF2 single point on a slab in our DFT code, with a search for lower electronic states, 3 runs (84 to 97 atoms): 18 to 288 s each on 16 vCPUs (AMD EPYC).", "r²SCAN+rVV10 single point on a slab in our DFT code, with a search for lower electronic states, 2 runs (84 to 97 atoms): 126 to 135 s each on 16 vCPUs (AMD EPYC).", "optB88-vdW single point on a slab in our DFT code, with a search for lower electronic states, 2 runs (84 to 97 atoms): 29 to 71 s each on 16 vCPUs (AMD EPYC, Intel Xeon).", "RPBE single point on a slab in our DFT code, with a search for lower electronic states, 2 runs (84 to 97 atoms): 28 to 66 s each on 16 vCPUs (AMD EPYC).", "searches for saddles and their ends with a learned potential, and not DFT (97 atoms): 19 s on one shared H100.", "rev-vdW-DF2 force constants of an adsorbate by finite differences in our DFT code, 3 runs (97 atoms): 433 to 1,064 s each on 16 vCPUs (AMD EPYC, Intel Xeon)."]}